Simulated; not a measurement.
{"material": "amorphous SiO₂/largely crystalline HfO₂ with an oxide layer of 75% Ti and 25% Sr", "family": "dipole layers between amorphous silica and largely crystalline hafnia", "design": {"dopant": "Ti", "codopant": "Sr", "share": 25}, "added_cations_1e14_per_cm2": {"Sr": 1.81, "Ti": 5.44}, "method": "Learned potentials made this structure. NEP89 quenched the two films, and PET-MAD relaxed them, and then, with every mass set to 25 u, melted the middle of the stack at 5000 K, held it at 3200 K for 4.5 ps, cooled it to 1400 K in 9 ps and then to 100 K, and relaxed it. r²SCAN at 500 eV (PAW, Γ point, dipole correction) then relaxed it for up to 12 steps, towards 0.12 eV/Å. Atoms tagged 0 stayed where the potentials put them, and those tagged 2 moved as one body. The undoped stacks' and crystalline oxides' values were calculated beforehand in the DFT code, with the same PAW files. A threshold shift is the vacuum step of a blank, which is the same stack with a layer of HfO₂, less this stack's.", "check_against_measurements": "This method missed its check: for six elements, differences between mean shifts were 0.32 V off, where 0.25 was allowed and predicting no change gives 0.44. That supports a large change's direction, and not its size. The other quantities are unchecked. Measured with Sr alone, in other stacks: the most negative of five caps of unknown dose (Kirsch et al., Applied Physics Letters, 2008), whose shifts were 0.25 to 0.6 V in size (Sivasubramani et al., VLSI Symposium 2007). Measured with Ti alone, in other stacks: about +0.25 V for 1 nm of its oxide (Maeng et al., Applied Physics Letters 96, 082905, 2010).", "limits": "There is no silicon channel, gate metal or fixed charge, and the layer was put at the interface by hand. The potentials have no explicit long-range electrostatics. PET-MAD's energies favour large dipoles more than r²SCAN's do, so it probably exaggerates differences between layers. The slab's free faces can set its gap. The melt's height is fixed by an assumed volume for each oxide, which the added thickness mostly repeats.", "note": "This is one small glass. Its step scatters from glass to glass by 0.6 to 1.2 V, depending on the layer, so only the mean of many is a prediction. A state's shares are as the DFT code divides it among the atoms, and another division would give other shares.", "zero_of_the_shifts": "The blank only adds HfO₂ to HfO₂, which should shift nothing, yet its vacuum step lies 0.26 ± 0.05 V from that of the stack with no layer, for an unknown cause. So the zero of these shifts is unsure by about that much, and those from the blank were mostly more negative than the measured ones.", "threshold_shift_of_all_cells_V": {"mean": -0.443, "standard_error": 0.079, "cells": 128, "mean_from_the_stack_with_no_layer": -0.178}, "r2SCAN": {"vacuum_step_hafnia_less_silica_eV": 0.215, "slab_gap_eV": 2.459, "highest_filled_state_shares": {"O": 0.95, "Si": 0.0, "Hf": 0.05, "Ti": 0.0, "Sr": 0.0}, "lowest_empty_state_shares": {"O": 0.22, "Si": 0.0, "Hf": 0.02, "Ti": 0.75, "Sr": 0.01}, "threshold_shift_V": -1.506, "largest_force_left_eV_per_angstrom": 0.116, "dopants": {"Sr": {"effective_coordination_number": 5.82, "oxygen_bond_angstrom": 2.596, "share_of_its_oxygens_on_Si": 0.55, "share_of_its_oxygens_on_Hf": 0.36}, "Ti": {"effective_coordination_number": 4.18, "oxygen_bond_angstrom": 1.849, "share_of_its_oxygens_on_Si": 0.17, "share_of_its_oxygens_on_Hf": 0.75}}, "Si_O_Si_bridges": 44, "oxygens_on_one_Si": 8, "O_O_bonds": 0}, "structure_from_the_learned_potentials": {"cell_angstrom": [10.5, 10.5, 29.0], "elements": "O Si O Si O O O Si Si Si Si O O O O O O O Si O O O O O O O O Si Si O O O Si Si Si Si O O O O O Si O Si Si O O Si O O O Si Si Si O O Si O O O O O O O O O O Si Si O O Si O O O Hf Hf O O O O Hf Hf O O Hf O O O Hf Hf O Hf O O O O O O Hf Hf Hf O Hf Hf O O O O O O O O O Hf Hf Hf O O O O Hf Hf O O O Hf O O Hf O Hf Hf O Hf O O O O Hf O O O O Ti O O O O Ti O O O O Ti O Sr O O Sr Ti O Ti O O Ti", "tags": "0001110010001000011100110010001011000011000011100001111111001111101111101221112211222212211111211122221112111111111222212222221111212121221222221111111111111111111111", "positions_angstrom": [[5.39, 8.342, 5.78], [2.246, 3.444, 5.864], [2.34, 6.485, 7.848], [2.163, 8.583, 11.543], [9.177, 5.224, 10.695], [5.869, 7.298, 12.358], [1.194, 2.421, 5.147], [0.856, 8.887, 6.363], [7.858, 4.542, 10.022], [4.861, 2.137, 6.479], [2.404, 6.354, 6.219], [0.125, 1.775, 7.472], [7.232, 0.459, 10.071], [1.341, 10.381, 5.925], [5.27, 7.155, 8.096], [6.27, 3.005, 6.491], [5.158, 4.375, 8.339], [3.207, 3.575, 9.937], [0.471, 0.691, 10.811], [8.618, 1.062, 17.023], [3.773, 2.955, 5.572], [7.704, 4.504, 8.375], [1.156, 7.556, 12.289], [4.076, 5.647, 11.332], [3.962, 6.274, 5.851], [1.108, 8.76, 7.96], [2.462, 7.977, 10.079], [6.443, 4.4, 7.344], [5.823, 9.786, 6.394], [7.312, 9.922, 5.805], [5.966, 9.89, 12.568], [1.628, 7.661, 5.624], [5.578, 5.74, 11.997], [6.925, 1.877, 10.725], [0.986, 2.712, 8.452], [5.941, 8.342, 8.952], [6.418, 5.698, 6.352], [5.719, 9.681, 8.023], [9.718, 10.213, 10.32], [9.325, 8.741, 16.091], [4.353, 1.982, 8.03], [0.433, 1.247, 5.968], [5.031, 0.62, 5.921], [8.786, 10.09, 6.358], [1.156, 7.044, 13.861], [5.126, 8.633, 10.301], [3.577, 8.805, 12.339], [1.553, 7.498, 8.862], [9.752, 8.802, 6.095], [9.444, 0.815, 5.506], [1.853, 4.984, 5.529], [2.952, 4.469, 11.272], [0.183, 5.184, 10.088], [5.15, 8.666, 11.909], [0.209, 1.618, 12.078], [3.209, 3.581, 12.605], [6.549, 0.652, 13.416], [5.49, 2.468, 10.3], [0.121, 3.906, 9.099], [8.699, 10.322, 7.973], [7.556, 8.461, 9.395], [6.617, 5.204, 10.842], [5.63, 4.992, 13.422], [0.302, 6.633, 9.394], [1.237, 1.595, 9.656], [2.088, 3.343, 7.463], [1.404, 4.969, 11.148], [8.343, 9.935, 9.471], [4.538, 3.113, 9.153], [8.06, 2.974, 10.41], [7.018, 1.791, 12.335], [5.295, 6.881, 6.494], [2.484, 8.07, 16.932], [7.664, 0.48, 23.849], [7.336, 9.23, 22.036], [10.204, 5.859, 19.51], [5.008, 9.242, 19.672], [6.004, 5.166, 17.719], [10.105, 0.485, 23.798], [4.808, 9.237, 21.84], [1.635, 10.323, 17.503], [6.201, 5.336, 15.446], [0.974, 3.98, 22.325], [2.414, 3.979, 23.851], [4.855, 7.485, 23.798], [8.81, 5.731, 23.425], [5.989, 7.494, 20.223], [7.664, 3.98, 23.853], [2.087, 2.23, 22.037], [6.83, 6.939, 18.451], [4.43, 3.683, 17.766], [7.485, 6.762, 16.356], [4.925, 0.851, 16.248], [3.021, 9.434, 19.571], [2.414, 0.48, 23.851], [9.182, 5.054, 17.666], [7.976, 0.398, 14.173], [1.126, 0.769, 20.174], [7.336, 2.232, 22.037], [3.559, 5.73, 23.426], [3.56, 9.229, 23.424], [6.224, 3.982, 22.326], [8.314, 2.726, 18.945], [7.149, 0.931, 18.683], [8.49, 3.286, 16.959], [2.086, 9.23, 22.036], [3.262, 2.031, 16.872], [4.61, 6.624, 15.424], [6.152, 2.312, 17.369], [10.084, 9.248, 18.858], [10.109, 2.989, 15.806], [3.705, 2.745, 19.304], [0.374, 6.878, 17.794], [2.128, 3.365, 14.944], [2.709, 1.079, 18.828], [0.973, 0.481, 22.325], [8.81, 2.231, 23.426], [10.105, 3.986, 23.795], [10.059, 2.238, 21.841], [1.126, 0.777, 15.115], [7.665, 7.48, 23.85], [0.974, 7.481, 22.323], [8.81, 9.23, 23.425], [2.414, 7.479, 23.849], [10.058, 9.24, 21.839], [10.058, 5.739, 21.839], [1.424, 8.545, 18.655], [7.658, 3.973, 15.285], [5.989, 0.461, 20.252], [9.537, 6.77, 16.298], [2.086, 5.729, 22.036], [10.163, 2.135, 19.736], [6.224, 7.481, 22.325], [0.977, 7.284, 20.202], [6.223, 0.48, 22.324], [0.346, 4.021, 20.114], [7.337, 5.73, 22.038], [10.105, 7.486, 23.795], [8.558, 7.048, 19.579], [3.559, 2.23, 23.427], [4.809, 2.236, 21.842], [4.854, 3.985, 23.797], [4.855, 0.482, 23.797], [4.808, 5.739, 21.841], [3.361, 4.47, 14.317], [2.376, 5.974, 14.01], [5.067, 7.88, 17.974], [8.708, 0.54, 20.048], [3.263, 5.329, 17.697], [1.992, 9.667, 15.796], [7.316, 9.259, 18.769], [1.614, 10.108, 11.375], [4.644, 3.972, 15.632], [6.516, 10.072, 16.314], [3.853, 6.887, 17.001], [0.918, 2.27, 18.07], [9.195, 2.779, 13.476], [4.65, 0.191, 18.152], [5.399, 1.323, 14.292], [2.657, 1.202, 13.21], [1.238, 2.238, 16.207], [10.32, 6.35, 14.493], [8.241, 10.181, 15.908], [3.588, 10.176, 15.242], [1.358, 8.459, 14.596], [8.816, 9.186, 19.998]]}, "structure_after_r2SCAN": {"cell_angstrom": [10.5, 10.5, 29.0], "elements": "O Si O Si O O O Si Si Si Si O O O O O O O Si O O O O O O O O Si Si O O O Si Si Si Si O O O O O Si O Si Si O O Si O O O Si Si Si O O Si O O O O O O O O O O Si Si O O Si O O O Hf Hf O O O O Hf Hf O O Hf O O O Hf Hf O Hf O O O O O O Hf Hf Hf O Hf Hf O O O O O O O O O Hf Hf Hf O O O O Hf Hf O O O Hf O O Hf O Hf Hf O Hf O O O O Hf O O O O Ti O O O O Ti O O O O Ti O Sr O O Sr Ti O Ti O O Ti", "tags": "0001110010001000011100110010001011000011000011100001111111001111101111101221112211222212211111211122221112111111111222212222221111212121221222221111111111111111111111", "positions_angstrom": [[5.39, 8.342, 5.78], [2.246, 3.444, 5.864], [2.34, 6.485, 7.848], [2.021, 8.526, 11.577], [9.16, 5.255, 10.66], [5.781, 7.247, 12.389], [1.194, 2.421, 5.147], [0.856, 8.887, 6.363], [7.838, 4.566, 10.024], [4.861, 2.137, 6.479], [2.404, 6.354, 6.219], [0.125, 1.775, 7.472], [7.24, 0.513, 10.06], [1.341, 10.381, 5.925], [5.27, 7.155, 8.096], [6.27, 3.005, 6.491], [5.158, 4.375, 8.339], [3.186, 3.557, 9.97], [0.438, 0.681, 10.822], [8.276, 0.681, 17.056], [3.773, 2.955, 5.572], [7.704, 4.504, 8.375], [0.905, 7.536, 12.217], [4.064, 5.553, 11.426], [3.962, 6.274, 5.851], [1.108, 8.76, 7.96], [2.4, 7.964, 10.111], [6.443, 4.4, 7.344], [5.823, 9.786, 6.394], [7.312, 9.922, 5.805], [5.819, 9.825, 12.452], [1.628, 7.661, 5.624], [5.607, 5.693, 11.969], [6.871, 1.888, 10.779], [0.986, 2.712, 8.452], [5.941, 8.342, 8.952], [6.418, 5.698, 6.352], [5.719, 9.681, 8.023], [9.704, 10.192, 10.316], [8.894, 8.36, 16.08], [4.353, 1.982, 8.03], [0.433, 1.247, 5.968], [5.031, 0.62, 5.921], [8.786, 10.09, 6.358], [0.67, 6.92, 13.75], [5.06, 8.548, 10.273], [3.45, 8.633, 12.355], [1.553, 7.498, 8.862], [9.752, 8.802, 6.095], [9.444, 0.815, 5.506], [1.853, 4.984, 5.529], [2.899, 4.431, 11.328], [0.165, 5.202, 10.065], [5.013, 8.563, 11.883], [0.123, 1.6, 12.082], [3.006, 3.572, 12.7], [6.321, 0.534, 13.401], [5.46, 2.48, 10.3], [0.121, 3.906, 9.099], [8.699, 10.322, 7.973], [7.539, 8.486, 9.41], [6.573, 5.311, 10.701], [5.95, 4.848, 13.273], [0.277, 6.63, 9.326], [1.21, 1.586, 9.664], [2.088, 3.343, 7.463], [1.39, 5.0, 11.111], [8.326, 9.955, 9.477], [4.515, 3.123, 9.16], [7.988, 3.024, 10.53], [6.848, 1.719, 12.385], [5.295, 6.881, 6.494], [2.042, 7.668, 16.763], [7.17, -0.05, 23.756], [6.841, 8.7, 21.943], [9.717, 5.376, 19.455], [4.549, 8.71, 19.566], [5.642, 4.66, 17.648], [9.61, -0.045, 23.706], [4.313, 8.706, 21.747], [1.188, 9.878, 17.465], [5.878, 4.903, 15.294], [0.479, 3.45, 22.232], [1.918, 3.448, 23.758], [4.36, 6.954, 23.705], [8.315, 5.2, 23.332], [5.488, 6.946, 20.093], [7.169, 3.45, 23.76], [1.592, 1.7, 21.944], [6.439, 6.432, 18.386], [4.024, 3.272, 17.632], [7.049, 6.354, 16.221], [4.535, 0.431, 16.196], [2.576, 8.879, 19.46], [1.919, -0.051, 23.758], [8.545, 4.725, 17.726], [7.712, 0.213, 14.191], [0.68, 0.255, 20.081], [6.842, 1.701, 21.945], [3.064, 5.199, 23.333], [3.065, 8.698, 23.332], [5.729, 3.451, 22.233], [7.82, 2.26, 18.978], [6.705, 0.428, 18.655], [7.949, 2.91, 17.039], [1.591, 8.7, 21.944], [2.867, 1.65, 16.734], [4.094, 6.028, 15.181], [5.724, 1.864, 17.327], [9.641, 8.767, 18.774], [9.668, 2.768, 15.972], [3.294, 2.318, 19.158], [-0.08, 6.385, 17.669], [1.613, 3.234, 14.97], [2.282, 0.631, 18.77], [0.478, -0.05, 22.232], [8.315, 1.7, 23.334], [9.61, 3.455, 23.702], [9.564, 1.707, 21.748], [0.737, 0.586, 15.136], [7.17, 6.95, 23.757], [0.479, 6.95, 22.23], [8.315, 8.7, 23.332], [1.919, 6.948, 23.756], [9.563, 8.709, 21.746], [9.563, 5.209, 21.747], [0.963, 8.045, 18.545], [7.219, 3.462, 15.275], [5.489, -0.058, 20.15], [9.088, 6.416, 16.176], [1.592, 5.198, 21.943], [9.7, 1.617, 19.678], [5.729, 6.95, 22.232], [0.525, 6.779, 20.092], [5.728, -0.051, 22.231], [-0.158, 3.521, 20.01], [6.842, 5.199, 21.946], [9.61, 6.955, 23.703], [8.112, 6.631, 19.605], [3.064, 1.699, 23.334], [4.314, 1.706, 21.749], [4.359, 3.454, 23.705], [4.36, -0.049, 23.704], [4.313, 5.208, 21.748], [2.868, 4.384, 14.454], [1.848, 5.846, 13.968], [4.684, 7.381, 17.79], [8.243, 0.032, 19.984], [2.845, 4.923, 17.449], [1.561, 9.399, 15.738], [6.858, 8.758, 18.711], [1.559, 10.088, 11.421], [4.281, 3.563, 15.448], [6.19, 9.743, 16.285], [3.419, 6.502, 16.802], [0.58, 1.824, 18.073], [9.019, 2.579, 13.597], [4.166, -0.306, 18.032], [5.089, 1.042, 14.272], [2.422, 1.177, 13.364], [0.828, 2.024, 16.247], [9.807, 6.175, 14.293], [7.912, 9.872, 15.877], [3.168, 9.852, 15.128], [0.746, 8.312, 14.551], [8.384, 8.662, 19.938]]}, "run_times": ["melt and quench of 2 cells with the learned potential PET-MAD, 64 runs (166 atoms): 2,059 to 6,243 s each on 4 vCPUs (AMD EPYC, Intel Xeon).", "r²SCAN relaxation, 128 runs (166 atoms): 95 to 902 s each on 16 vCPUs (AMD EPYC, Intel Xeon).", "HSE06 single point, 4 runs (166 atoms): 474 to 616 s each on 16 vCPUs (AMD EPYC)."]}